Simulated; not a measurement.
{"fragment": "TaH3", "formula": "TaH3", "face": "TaSi₂(10-12)", "about": "Part of a network of reactions for the thermal atomic layer deposition of TaSi2 on itself. The slab was cut from the crystal at rev-vdW-DF2's lattice (a = 4.800, c = 6.586 Å), and is 7.6 Å thick, with its lowest 52% of atoms held and Si outermost. In rev-vdW-DF2 it had the lowest surface energy of 24 endings of 6 low-index faces that aren't polar, each in its smallest cell, at chemical potentials midway between those of the film's equilibria with its two neighbouring solids. In rev-vdW-DF2's tests of this slab with Cl, CO and an adatom, a finer k-mesh than the energies' moved an energy of adsorption by up to 0.009 eV (0.6%), a wider cell (where the site was the same) by 0.01 eV (0.7%), and more held layers by 0.06 eV (3.8%), where the percentages are of those energies' mean size.", "method": "Plane-wave PAW DFT. rev-vdW-DF2 made the structures and vibrations, from starts that learned potentials proposed, and r²SCAN+rVV10, optB88-vdW and RPBE are single points on those structures. optB88-vdW is close kin to rev-vdW-DF2, so their agreement shows little, and RPBE has no dispersion, so it binds large fragments too weakly. A star marks what is adsorbed. Each fragment is alone in its cell on a clean face, where a film that grows is crowded and rough. Energies are electronic, with no zero-point energy unless they say so. The slab is Ta27Si60, with its lowest 45 atoms held, in a cell of 1.53 nm² by 22.5 Å, with a dipole correction. Its k-mesh is 2×2 shifted for structures and 3×3 shifted for energies, which are extrapolated from a Gaussian smearing of 0.2 eV. Each energy had a search for lower electronic states. rev-vdW-DF2's also tested for a magnet, and the other methods have spin only where it found one. Free molecules and solids were relaxed in rev-vdW-DF2 too, in cells and meshes of their own, and each method has one cutoff for them and the slab. Atoms count as bonded within 1.22 times the sum of their covalent radii plus 0.1 Å, and hollows of different stacking aren't told apart. Wavenumbers are with the slab held still, so by the reduced mass the stretch of a bond to one of its atoms is too low, by up to about half where that atom is much the lighter.", "search": "The learned potential PET-MAD relaxed 32 starts, which were made by docking it at random sites. It then tried 16 changes to the lowest. Another learned potential relaxed 96 more starts. DFT relaxed 5 of the proposed structures.", "known_errors": ["Against 9 binding energies of H, O and small molecules on Ru, Rh and Ir, derived from measurements, the mean absolute error was 0.33 eV (29% of the mean size) in rev-vdW-DF2, 0.49 (43%) in r²SCAN+rVV10, 0.33 (29%) in optB88-vdW and 0.29 (25%) in RPBE. In rev-vdW-DF2, all of them were too strong. RPBE's error is mostly that of NH₃ and two alkanes, which it binds too weakly or not at all. In rev-vdW-DF2, 7 differences between them of over 0.2 eV (0.61 on average) were 25% off, and 100% had the right sign. So rev-vdW-DF2 missed our pass mark (0.2 eV and 25%, with differences under 50% off and 85% right in sign). Trends between faces are barely tested. No measured case had a halogen, a precursor or a large ligand, or was on Mo or a compound.", "In all 26 whole reactions that were checked against tabulated enthalpies (of metal halides, carbonyls and RuO₄), all four methods put the way from the gaseous precursor to the film too far uphill, by a mean 1.6 to 1.9 eV a molecule (47% to 57% of the mean size). Their spread doesn't show this error, and how it's shared among the steps is unknown.", "A random 75 early fragments were searched again, about three times as hard and from another seed. In rev-vdW-DF2 that found a state over 0.1 eV lower (3% of a mean formation energy) in 6 of them, by at most 0.8 eV. The larger ones among them had had about 50 to 65 starts on PET-MAD, where later ones have 112."], "first_starts_that_became_something_else_on_PET-MAD": {"TaH2* + H*": 1}, "formation_energy_eV": {"reaction": "Ta(solid) + 1.5 H2(g) → TaH3*", "rev-vdW-DF2": -0.53, "r²SCAN+rVV10": -0.72, "optB88-vdW": -0.52, "RPBE": -0.18, "range": "0.54 eV, 111% of their mean size (0.20 eV without RPBE)", "signs": "agree"}, "in_rev-vdW-DF2": {"bonded": "Ta to 3 Si and 3 Ta; H to 2 Ta; H to 1 Ta", "bonds_to_the_slab_Å": {"Ta1–Si(s)": [2.53, 2.6, 2.66], "Ta1–Ta(s)": [2.78, 2.88, 3.26], "H2–Ta(s)": [1.94, 2.17], "H4–Ta(s)": [1.92]}, "own_bonds_Å": {"Ta1–H2": 2.1, "Ta1–H3": 1.81, "Ta1–H4": 1.94}, "bader_charge_e": -0.27, "bader_charges_e": {"Ta1": 1.15, "H2": -0.49, "H3": -0.47, "H4": -0.46}, "work_function_eV": {"clean": 4.94, "with_it": 5.07}, "d_band_centre_of_the_bonded_atoms_when_clean_eV": 0.6, "largest_move_of_a_slab_atom_Å": 1.37, "wavenumbers_cm-1": "97 123 136 371 432 595 619 817 1191 1267 1271 1707", "poses_and_their_eV_above_it_on_the_structures_mesh": [["Ta to 3 Si and 3 Ta; H to 2 Ta; H to 1 Ta", 0.0], ["Ta to 3 Si and 3 Ta; H to 1 Ta (×2); H to 2 Ta", 0.05], ["Ta to 5 Si and 3 Ta; H to 1 Ta; H to 1 Si", 0.29], ["Ta to 5 Si and 2 Ta; H to 1 Si; H to 1 Ta", 0.35], ["Ta to 4 Si and 2 Ta; H to 1 Ta (×2)", 0.35]], "structure_Å": "Ta1 0.00 0.00 0.46; H2 -0.43 1.94 -0.22; H3 -0.12 0.77 2.09; H4 1.75 -0.55 1.08; Si(s) 0.28 -0.67 -2.04; Ta(s) 1.18 1.80 -1.29; Ta(s) -2.09 -1.82 -1.26; Ta(s) 2.44 -1.07 -0.64; Si(s) -2.57 0.42 -0.09; Si(s) 0.07 -2.50 0.09; Ta(s) -1.87 2.87 -1.54"}, "notes_on_the_results": {"doubts": ["It moves an atom of the slab by 1.37 Å, so it doesn't simply lie on the face as that was cut."]}, "run_times": ["a search for a fragment's poses with the learned potential PET-MAD (91 atoms): 180 s on 16 vCPUs (AMD EPYC).", "relaxations with a learned potential, and not DFT (91 atoms): 20 s on one shared H100.", "rev-vdW-DF2 relaxation of a slab, 6 runs (87 to 91 atoms): 36 to 652 s each on 16 vCPUs (AMD EPYC, Intel Xeon).", "rev-vdW-DF2 single point on a slab, with a search for lower electronic states, 3 runs (87 to 91 atoms): 24 to 281 s each on 16 vCPUs (AMD EPYC).", "r²SCAN+rVV10 single point on a slab, with a search for lower electronic states, 2 runs (87 to 91 atoms): 109 to 273 s each on 16 vCPUs (AMD EPYC).", "optB88-vdW single point on a slab, with a search for lower electronic states, 2 runs (87 to 91 atoms): 45 to 88 s each on 16 vCPUs (AMD EPYC, Intel Xeon).", "RPBE single point on a slab, with a search for lower electronic states, 2 runs (87 to 91 atoms): 39 to 67 s each on 16 vCPUs (AMD EPYC, Intel Xeon).", "rev-vdW-DF2 force constants of an adsorbate by finite differences in the DFT code (91 atoms): 737 s on 16 vCPUs (Intel Xeon)."]}